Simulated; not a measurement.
{"formula": "TlCaCrF6", "space_group": "Imma", "property": "Bader charges", "method": {"name": "r²SCAN+U (U = 1 eV on Cr), with Bader's analysis of the density", "program": "our DFT code", "known_error": "In our tests on over 100 crystals, our DFT code's and VASP's mean charges of an element differed by 0.01 e in the median, and by about 0.3 e at most, in perchlorates, where our DFT code's match a calculation with all the electrons."}, "notes": ["Sites are numbered by element in the order of the structure's list, and are given only where an element's atoms differ by 0.05 e or more.", "A Bader charge is not an oxidation state: in a salt it's usually smaller, and in an alloy it also counts how the atoms share the space.", "Our own script averages the atoms' charges, and gives any maximum of the density on a bond between two like atoms of a non-metal or metalloid to those atoms.", "The values leave out spin–orbit coupling.", "The remaining notes are on the crystal's structure and ground state.", "In our tests on five chlorides and bromides, the gap in r²SCAN with a U was up to 1.5 eV too narrow. We have tested no fluoride, whose gap may be several eV too narrow.", "r²SCAN+U can choose the wrong magnetic order, or give one to a crystal that really has none."], "caution": "The crystal's structure or ground state is in some doubt; see the notes after the results.", "structure": {"cell": {"a": 7.3, "b": 7.616, "c": 10.028}, "sites": [["Tl", "4e", 0, 0.25, 0.6022], ["Ca", "4a", 0, 0, 0], ["Cr", "4c", 0.25, 0.25, 0.25], ["F", "4e", 0, 0.25, 0.1912], ["F", "4e", 0, 0.25, 0.8902], ["F", "16j", 0.2243, 0.074, 0.3821]], "relaxed_in": "r²SCAN+U (U = 1 eV on Cr)", "starting_structure": "a calculated one from the Alexandria database"}, "values": {"mean_charges_e": {"Tl": 0.91, "Ca": 1.7, "Cr": 2.05, "F": -0.78}, "charges_of_unlike_sites_e": {"F1": -0.76, "F2": -0.84, "F3": -0.77}, "mean_basin_volumes_Å3": {"Tl": 31.0, "Ca": 11.9, "Cr": 7.5, "F": 14.8}}, "ground_state": {"method": "r²SCAN+U", "program": "our DFT code", "energy_above_hull_meV_per_atom": 40, "magnetic_order": "ferromagnetic", "kind_of_order_is_decided_in_this_method": false}, "notes_on_the_results": {"notes": ["The remaining notes are on the crystal's structure and ground state.", "The magnetic order is undecided, since the lowest states are too close to rank with confidence.", "The gap depends on the order: in r²SCAN+U and on the same k-points, another state, with opposed spins and no net moment, has a gap that is 0.17 eV wider."]}, "run_times": {"this_property": ["Our DFT code, r²SCAN+U single point with Bader charges (18 atoms, 144 k-points, spin-polarised): 22 s on 16 vCPUs (Intel Xeon)."]}}